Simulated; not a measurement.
{"formula": "YbRhSn", "space_group": "P-62m", "property": "Bader charges", "method": {"name": "r²SCAN, with Bader's analysis of the density", "program": "our DFT code", "known_error": "In our tests on over 100 crystals, our DFT code's and VASP's mean charges of an element differed by 0.01 e in the median, and by about 0.3 e at most, in perchlorates, where our DFT code's match a calculation with all the electrons."}, "notes": ["Sites are numbered by element in the order of the structure's list, and are given only where an element's atoms differ by 0.05 e or more.", "A Bader charge is not an oxidation state: in a salt it's usually smaller, and in an alloy it also counts how the atoms share the space.", "Our own script averages the atoms' charges, and gives any maximum of the density on a bond between two like atoms of a non-metal or metalloid to those atoms.", "Electrons between the atoms, as in an electride, count as an atom's unless the density has a maximum there.", "The values leave out spin–orbit coupling.", "The remaining notes are on the crystal's structure and ground state.", "A real form can lie above another if it is made at high pressure or temperature. DFT can also misrank two forms, as r²SCAN puts rutile above anatase, and hcp Co above bcc.", "r²SCAN binds trivalent Yb too weakly, by about 0.6 eV for each Yb atom beyond its usual error, and divalent YbCl₂ by 0.4, in our tests against measurement. It also puts Yb's filled 4f levels too high, which narrows the gap of a compound of divalent Yb or closes it."], "caution": "The crystal's structure or ground state is in some doubt; see the notes after the results.", "structure": {"cell": {"a": 7.352, "c": 3.995}, "sites": [["Yb", "3f", 0.4077, 0, 0], ["Rh", "1a", 0, 0, 0], ["Rh", "2d", "1/3", "2/3", 0.5], ["Sn", "3g", 0.7407, 0, 0.5]], "relaxed_in": "r²SCAN", "starting_structure": "a measured one from the Crystallography Open Database"}, "values": {"mean_charges_e": {"Yb": 1.39, "Rh": -1.31, "Sn": -0.08}, "charges_of_unlike_sites_e": {"Rh1": -1.17, "Rh2": -1.38}, "mean_basin_volumes_Å3": {"Yb": 15.7, "Rh": 23.7, "Sn": 22.9}}, "ground_state": {"method": "r²SCAN", "program": "our DFT code", "energy_above_hull_meV_per_atom": 15, "magnetic_order": "none"}, "notes_on_the_results": {"notes": ["The remaining notes are on the crystal's structure and ground state.", "Its cell's c ends 9% longer than in the measured structure from which it began, which is beyond the usual error.", "The crystal lies 15 meV per atom above another structure of this formula, one built by analogy in space group Pnma.", "Spin–orbit coupling takes the ground state's density of states at the Fermi level from 0.97 to 2.16 per eV per atom. So large a change may come from a sharp peak, and is then unreliable."]}, "run_times": {"this_property": ["Our DFT code, r²SCAN single point with Bader charges (9 atoms, 768 k-points): 69 s on 4 vCPUs (AMD EPYC)."]}}